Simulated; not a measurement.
{"formula": "Li2CaCeBr8", "space_group": "P-1", "property": "electric field gradients and quadrupole couplings", "method": {"name": "r²SCAN+rVV10", "program": "dft", "known_error": "In our tests on 74 crystals, 83 quadrupole couplings of various elements lay typically 10% from the measured ones, and within 25% four times in five, though small ones can be far off."}, "notes": ["The gradients are for atoms at rest. Vzz is the tensor's principal value of largest size. A coupling is the size of eQVzz/h, for the isotope's tabulated quadrupole moment Q (Stone, IAEA, INDC(NDS)-0833, 2021). A site's number counts its element's sites in the structure's order.", "Spin–orbit coupling is left out, which can move the gradients at and beside Ce. In our tests it moved some heavy elements' by next to nothing, and Bi's in Bi₂Se₃ by over half.", "The remaining notes are on the crystal's structure and ground state.", "r²SCAN leaves the 4f electron of trivalent Ce at the Fermi level, which can make an insulator a metal. A partly filled 4f shell has several states in r²SCAN, and a calculation can end in one that is up to 0.1 eV per atom above the lowest.", "The gap of a halide in r²SCAN+rVV10 is typically 25 to 35% too narrow, by our tests."], "caution": "The crystal's structure or ground state is in some doubt; see the notes after the results.", "values": {"sites": {"Li": {"Vzz_1e21_V_per_m2": 0.067, "asymmetry": 0.62, "isotope": "7Li", "quadrupole_coupling_size_MHz": 0.065, "highest_NQR_line_MHz": 0.034}, "Ca": {"Vzz_1e21_V_per_m2": -2.05, "asymmetry": 0.7, "isotope": "43Ca", "quadrupole_coupling_size_MHz": 2.02, "highest_NQR_line_MHz": 0.411}, "Ce": {"Vzz_1e21_V_per_m2": 8.56, "asymmetry": 0.55}, "Br1": {"Vzz_1e21_V_per_m2": -8.93, "asymmetry": 0.68, "Vzz_axis": "at 60° to its shortest bond (to Li)", "isotope": "79Br", "quadrupole_coupling_size_MHz": 66.7, "highest_NQR_line_MHz": 35.8}, "Br2": {"Vzz_1e21_V_per_m2": -9.71, "asymmetry": 0.56, "Vzz_axis": "at 89° to its shortest bond (to Ce)", "isotope": "79Br", "quadrupole_coupling_size_MHz": 72.4, "highest_NQR_line_MHz": 38.1}, "Br3": {"Vzz_1e21_V_per_m2": 8.91, "asymmetry": 0.58, "Vzz_axis": "towards a neighbouring Ce", "isotope": "79Br", "quadrupole_coupling_size_MHz": 66.5, "highest_NQR_line_MHz": 35.1}, "Br4": {"Vzz_1e21_V_per_m2": 6.48, "asymmetry": 0.54, "Vzz_axis": "at 51° to its shortest bond (to Li)", "isotope": "79Br", "quadrupole_coupling_size_MHz": 48.4, "highest_NQR_line_MHz": 25.4}}}, "structure": {"cell": {"a": 6.782, "b": 6.847, "c": 8.523, "alpha": 73.05, "beta": 89.74, "gamma": 77.74}, "sites": [["Li", "2i", 0.4532, 0.3535, 0.1729], ["Ca", "1a", 0, 0, 0], ["Ce", "1b", 0, 0, 0.5], ["Br", "2i", 0.0982, 0.2613, 0.1954], ["Br", "2i", 0.1205, 0.2339, 0.684], ["Br", "2i", 0.3818, 0.7515, 0.5407], ["Br", "2i", 0.395, 0.7431, 0.0672]], "relaxed_in": "r²SCAN+rVV10", "starting_structure": "a calculated one from the Alexandria database"}, "ground_state": {"method": "r²SCAN+rVV10", "program": "dft", "energy_above_hull_meV_per_atom": 39, "magnetic_order": "none"}, "notes_on_the_results": {"notes": ["By Löwdin's projections, Br1's p orbital along the axis of Vzz holds 1.87 electrons, and the two across it 1.78 each on average; Br2's p orbital along the axis of Vzz holds 1.84 electrons, and the two across it 1.74 each on average; Br3's p orbital along the axis of Vzz holds 1.70 electrons, and the two across it 1.83 each on average. These counts move charge from anions to cations, so they compare only between sites with like neighbours, and to about 0.03 electron. In our tests an imbalance of under 0.2 electron followed the gradient poorly.", "The remaining notes are on the crystal's structure and ground state.", "Its Ce comes out tetravalent, with no moment, which is doubtful in a compound without N, O, F or Cl: in our tests Ce was trivalent in all 30 such compounds that had a gap and a measured structure, though most of their formulas ask for that. So the real crystal, if it exists, may have moments on Ce, and then a narrower gap or none, whatever the method's usual error."]}, "run_times": {"this_property": ["r²SCAN+rVV10 single point with electric field gradients (12 atoms, 120 k-points): 53 s on 16 vCPUs (Intel Xeon).", "r²SCAN+rVV10 single point (12 atoms, 120 k-points): 56 s on 16 vCPUs (Intel Xeon).", "Together these used 29 vCPU-minutes."]}}